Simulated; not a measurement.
{"formula": "Sc2NiCu3", "space_group": "R-3m", "property": "relaxed structure and formation energy", "method": {"name": "r²SCAN", "program": "dft", "known_error": "On alloys and other crystals with few anions or none in our tests, it missed measured formation enthalpies by 0.05 eV per atom and volumes by 1.5% on average. Its competing phases and elements may have used any of our builds. Put on one zero, their energies agreed within 0.13 meV per atom in nine of ten, but about one magnetic run in fifty ended in another state."}, "notes": ["A learned potential took the relaxation's first steps, and DFT finished it. No distortion of lower symmetry was looked for, except any that an order of spins or orbitals brings, so the crystal may be unstable against one.", "The hull is built from a list of measured and predicted phases of these elements, in the same method. Most of those were relaxed by a learned potential and then loosely by DFT, which in a few left the potential's cell as it was.", "In our tests the cohesive energies of 22 transition metals missed by 0.4 eV per atom on average, and a compound carries its elements' errors in proportion.", "The states at the Fermi level are averaged over about 0.1 eV.", "The formation energy is relative to hcp Sc (ferromagnetic in r²SCAN, unlike the real metal; the moments lower that metal by about 40 meV per Sc atom), ferromagnetic fcc Ni and fcc Cu.", "Our list of phases has no other structure of this formula, so none was compared."], "values": {"formation_energy_eV_per_atom": -0.278, "energy_above_hull_meV_per_atom": 28, "cohesive_energy_eV_per_atom": 4.34, "band_gap_eV": 0.0, "states_at_fermi_level_per_eV_per_atom": 0.65, "unenhanced_sommerfeld_coefficient_mJ_per_K2_per_mol_of_atoms": 1.52, "density_g_per_cm3": 6.53, "volume_Å3_per_atom": 14.39, "magnetic_order": "none", "dimensions_of_bonding": 3, "is_polar": false, "nearest_neighbours_Å": {"Cu–Cu": 2.48, "Ni–Cu": 2.48, "Sc–Cu": 2.9}, "neighbours": {"Sc": "9 Cu (3 at 2.90 and 6 at 2.92 Å), 3 Ni at 2.90 Å and 4 Sc (3 at 3.02 and 1 at 3.09 Å)", "Ni": "6 Cu at 2.48 Å and 6 Sc at 2.90 Å [icosahedron]", "Cu": "4 Cu at 2.48 Å, 2 Ni at 2.48 Å and 6 Sc (2 at 2.90 and 4 at 2.92 Å) [icosahedron]"}, "lowest_mixture_of_other_formulas": [{"formula": "ScCu2", "space_group": "I4/mmm", "share_of_atoms": 0.667, "formation_energy_eV_per_atom": -0.245, "structure_is_from": "the Materials Project"}, {"formula": "Sc2Ni3Cu", "space_group": "P6_3/mmc", "share_of_atoms": 0.333, "formation_energy_eV_per_atom": -0.428, "structure_is_from": "Alexandria"}], "energy_above_that_mixture_meV_per_atom": 28}, "structure": {"cell": {"a": 4.952, "c": 12.195}, "sites": [["Sc", "6c", 0, 0, 0.3734], ["Ni", "3a", 0, 0, 0], ["Cu", "9d", 0.5, 0, 0.5]], "relaxed_in": "r²SCAN", "before_relaxation": {"source": "a calculated one from the Alexandria database", "space_group": "R-3m", "cell": {"a": 5.007, "c": 12.272}, "sites": [["Sc", "6c", 0, 0, 0.3734], ["Ni", "3a", 0, 0, 0], ["Cu", "9d", 0.5, 0, 0.5]]}}, "notes_on_the_results": {"notes": ["No lower state came from starting with parallel or opposed spins."]}, "run_times": {"relaxation_and_ground_state": ["The learned potential PET-OMat, first guess at the structure, which DFT may not use (6 atoms): 9 s on 4 vCPUs (AMD EPYC).", "r²SCAN single point, 10 runs: from 6 s (6 atoms, 7×7×7 k-mesh, light settings) to 19 s (12 atoms, 196 k-points, spin-polarised, light settings) on 4 vCPUs (AMD EPYC), summing to 92 s.", "r²SCAN single point, 2 runs (12 atoms, spin-polarised, light settings): 13 s (216 k-points) and 18 s (256 k-points) on 16 vCPUs.", "r²SCAN relaxation (6 atoms, 432 k-points, 7 steps): 16 s on 4 vCPUs (AMD EPYC).", "r²SCAN single point with band energies (6 atoms, 8×8×8 k-mesh, bands at 247 k-points): 13 s on 4 vCPUs (AMD EPYC).", "Together these used 17 vCPU-minutes."]}}